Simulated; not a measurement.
{"material": "amorphous SiO₂/largely crystalline HfO₂ with an oxide layer of Ti, at 3.6×10¹⁴ cations/cm²", "family": "thinner and thicker dipole layers between amorphous silica and largely crystalline hafnia", "design": {"dopant": "Ti", "codopant": null, "share": 50, "cations": 4}, "added_cations_1e14_per_cm2": {"Ti": 3.63}, "method": "Learned potentials made this structure. NEP89 quenched the two films, and PET-MAD relaxed them, and then, with every mass set to 25 u, melted the middle of the stack at 5000 K, held it at 3200 K for 4.5 ps, cooled it to 1400 K in 9 ps and then to 100 K, and relaxed it. r²SCAN at 500 eV (PAW, Γ point, dipole correction) then relaxed it for up to 12 steps, towards 0.12 eV/Å. Atoms tagged 0 stayed where the potentials put them, and those tagged 2 moved as one body. The undoped stacks' and crystalline oxides' values were calculated beforehand in the DFT code, with the same PAW files. A threshold shift is the vacuum step of a blank, which is the same stack with a layer of HfO₂, less this stack's. The blank's layer has as many cations as this one. What HSE06 adds to the blank is taken from a blank with eight. No cell was tested for whether bonds still join the silica to the hafnia.", "check_against_measurements": "At this dose the method failed its check. With La, Al and Y, mean shifts from the blank were 0.165 V off, where predicting no shift gives 0.166, though the three came out in the measured order. From the stack with no layer, which wasn't the check's zero, they were 0.05 V off. The measured values were interpolated or scaled from other doses, and the other elements and quantities are unchecked at this one. Measured with Ti alone, in other stacks: about +0.25 V for 1 nm of its oxide (Maeng et al., Applied Physics Letters 96, 082905, 2010).", "limits": "There is no silicon channel, gate metal or fixed charge, and the layer was put at the interface by hand. The potentials have no explicit long-range electrostatics. PET-MAD's energies favour large dipoles more than r²SCAN's do, so it probably exaggerates differences between layers. The slab's free faces can set its gap. The melt's height is fixed by an assumed volume for each oxide, which the added thickness mostly repeats.", "note": "This is one small glass. Its step scatters from glass to glass by 0.6 to 1.2 V, depending on the layer, so only the mean of many is a prediction. A state's shares are as the DFT code divides it among the atoms, and another division would give other shares.", "zero_of_the_shifts": "The blank only adds HfO₂ to HfO₂, which should shift nothing, yet its vacuum step lies 0.21 ± 0.05 V from that of the stack with no layer, for an unknown cause. So the zero of these shifts is unsure by about that much, and those from the blank were mostly more negative than the measured ones. This layer's mean shift is negative from the blank and positive from the stack with no layer, so the calculation doesn't show which way it moves a threshold.", "threshold_shift_of_all_cells_V": {"mean": -0.083, "standard_error": 0.065, "cells": 126, "mean_from_the_stack_with_no_layer": 0.122}, "r2SCAN": {"vacuum_step_hafnia_less_silica_eV": -0.407, "slab_gap_eV": 3.178, "highest_filled_state_shares": {"O": 0.96, "Si": 0.0, "Hf": 0.04, "Ti": 0.0}, "lowest_empty_state_shares": {"O": 0.19, "Si": 0.0, "Hf": 0.04, "Ti": 0.77}, "threshold_shift_V": -1.004, "largest_force_left_eV_per_angstrom": 0.112, "dopants": {"Ti": {"effective_coordination_number": 4.37, "oxygen_bond_angstrom": 1.88, "share_of_its_oxygens_on_Si": 0.32, "share_of_its_oxygens_on_Hf": 0.68}}, "Si_O_Si_bridges": 41, "oxygens_on_one_Si": 13, "O_O_bonds": 0}, "structure_from_the_learned_potentials": {"cell_angstrom": [10.5, 10.5, 28.0], "elements": "O Si O Si O O Si Si O Si O Si O O O O Si O O O O Si Si O O O Si O O O O O Si O O O O Si O O O O Si O O Si Si Si O O O Si O O Si O O O O O O Si Si O O O O O Si Si Si Si O Hf O O Hf O O O Hf Hf O O O Hf O Hf O Hf O O Hf O O O O Hf O O O O O Hf Hf O O Hf Hf O O Hf Hf O Hf O O Hf O O O O O O O O Hf O Hf O Hf O O O O O O Hf O O O Hf Hf Hf Ti O O O O O O Ti Ti Ti O O", "tags": "001110000111110001010111100110010101011101101011111100110110000000000011112222222112121111212222121111112121222222222121111222211122121211112111111111111111", "positions_angstrom": [[10.264, 2.8, 5.484], [2.263, 7.018, 7.029], [7.55, 4.119, 11.529], [7.133, 10.406, 12.024], [3.225, 3.218, 10.808], [3.798, 2.827, 8.274], [10.419, 5.594, 7.524], [8.931, 3.667, 5.993], [3.517, 6.931, 6.026], [3.704, 3.754, 12.284], [6.556, 9.63, 10.709], [4.276, 2.518, 9.786], [5.699, 3.284, 9.94], [4.244, 8.847, 9.876], [2.628, 7.058, 8.609], [5.298, 7.05, 7.85], [6.586, 6.3, 8.442], [0.459, 0.364, 11.032], [7.691, 7.498, 8.507], [9.033, 6.521, 10.705], [1.378, 5.684, 6.846], [4.154, 1.923, 14.575], [5.85, 10.126, 14.765], [9.053, 2.537, 9.972], [7.124, 1.441, 11.461], [4.754, 1.205, 6.332], [3.985, 2.627, 6.669], [4.612, 9.174, 15.181], [8.759, 7.21, 13.608], [5.816, 10.239, 8.303], [1.142, 0.468, 6.115], [7.459, 7.662, 18.378], [9.658, 3.0, 8.554], [2.818, 8.549, 13.22], [2.437, 2.69, 6.121], [9.536, 2.762, 16.984], [10.167, 6.987, 8.301], [6.107, 4.534, 10.888], [4.253, 2.444, 13.035], [9.359, 0.063, 17.298], [7.506, 3.908, 5.207], [1.706, 8.612, 10.63], [5.295, 10.078, 9.819], [3.308, 9.922, 7.425], [1.107, 2.316, 13.329], [5.055, 7.336, 6.262], [0.498, 9.677, 10.003], [9.069, 7.474, 9.396], [6.273, 5.835, 9.953], [9.112, 2.39, 12.679], [9.574, 8.932, 9.882], [1.151, 3.87, 13.742], [1.452, 8.335, 6.521], [1.031, 9.946, 8.521], [3.073, 7.804, 9.929], [4.47, 0.943, 10.144], [5.306, 8.948, 6.039], [10.265, 4.619, 13.221], [4.971, 4.759, 12.016], [5.923, 6.235, 5.397], [10.247, 4.506, 8.707], [1.723, 9.815, 7.099], [6.281, 4.722, 5.968], [6.855, 5.044, 7.457], [4.933, 3.802, 6.04], [8.547, 2.899, 7.376], [9.44, 5.187, 6.303], [0.447, 2.175, 7.969], [0.943, 2.064, 6.4], [4.836, 10.209, 6.997], [2.072, 7.7, 12.146], [8.217, 2.626, 11.38], [6.028, 10.071, 13.139], [9.137, 8.976, 14.489], [0.607, 6.396, 22.73], [0.602, 8.838, 22.791], [9.356, 2.45, 22.368], [2.353, 6.445, 20.771], [4.102, 6.395, 22.728], [2.354, 1.198, 20.787], [2.353, 7.691, 22.36], [4.093, 4.2, 17.135], [8.6, 9.979, 12.583], [9.353, 9.17, 20.978], [0.749, 3.826, 15.342], [5.856, 2.45, 22.369], [9.433, 8.314, 16.406], [5.892, 1.234, 18.661], [7.586, 3.65, 15.451], [9.262, 2.866, 14.931], [5.85, 6.449, 20.77], [3.017, 0.753, 14.633], [0.606, 5.032, 21.253], [2.354, 3.916, 20.972], [7.605, 8.838, 22.793], [0.604, 3.594, 22.787], [7.64, 10.487, 19.189], [9.354, 7.694, 22.361], [7.684, 2.503, 18.772], [6.014, 10.4, 17.25], [0.645, 5.303, 19.117], [2.36, 5.458, 17.102], [5.572, 2.953, 17.668], [9.311, 6.573, 18.62], [4.104, 10.284, 21.269], [1.997, 8.532, 16.19], [9.357, 6.446, 20.774], [10.441, 0.764, 12.941], [7.605, 10.286, 21.271], [5.856, 3.92, 20.974], [7.605, 1.152, 22.746], [2.354, 2.448, 22.369], [0.604, 10.284, 21.27], [9.358, 3.916, 20.97], [7.607, 5.032, 21.25], [0.607, 1.151, 22.746], [4.102, 8.836, 22.789], [9.41, 1.468, 18.711], [4.105, 1.15, 22.745], [3.114, 6.831, 11.22], [7.276, 9.472, 15.289], [0.584, 2.546, 18.958], [1.884, 0.485, 17.151], [5.855, 9.174, 20.982], [7.608, 3.595, 22.784], [5.855, 1.202, 20.787], [5.853, 7.692, 22.36], [9.323, 0.932, 14.738], [7.688, 9.399, 17.389], [0.697, 7.008, 12.477], [4.104, 5.032, 21.252], [2.353, 9.17, 20.978], [7.634, 5.284, 19.154], [9.355, 1.197, 20.788], [9.367, 5.241, 17.223], [7.602, 6.397, 22.724], [5.553, 1.21, 15.012], [0.596, 9.417, 17.356], [2.665, 2.99, 17.89], [0.646, 7.769, 18.561], [4.103, 3.593, 22.785], [0.746, 3.983, 17.508], [2.461, 6.684, 18.652], [7.501, 4.021, 17.427], [2.235, 1.305, 18.687], [3.989, 0.59, 19.101], [0.468, 9.605, 13.989], [5.85, 5.488, 17.199], [4.297, 7.639, 18.49], [3.893, 3.272, 15.414], [2.502, 4.515, 13.101], [9.595, 6.188, 12.445], [5.713, 6.56, 18.716], [2.842, 9.438, 14.874], [0.622, 10.484, 19.195], [4.116, 5.24, 19.134]]}, "structure_after_r2SCAN": {"cell_angstrom": [10.5, 10.5, 28.0], "elements": "O Si O Si O O Si Si O Si O Si O O O O Si O O O O Si Si O O O Si O O O O O Si O O O O Si O O O O Si O O Si Si Si O O O Si O O Si O O O O O O Si Si O O O O O Si Si Si Si O Hf O O Hf O O O Hf Hf O O O Hf O Hf O Hf O O Hf O O O O Hf O O O O O Hf Hf O O Hf Hf O O Hf Hf O Hf O O Hf O O O O O O O O Hf O Hf O Hf O O O O O O Hf O O O Hf Hf Hf Ti O O O O O O Ti Ti Ti O O", "tags": "001110000111110001010111100110010101011101101011111100110110000000000011112222222112121111212222121111112121222222222121111222211122121211112111111111111111", "positions_angstrom": [[10.264, 2.8, 5.484], [2.263, 7.018, 7.029], [7.552, 4.148, 11.509], [7.132, 10.465, 12.037], [3.218, 3.256, 10.804], [3.798, 2.827, 8.274], [10.419, 5.594, 7.524], [8.931, 3.667, 5.993], [3.517, 6.931, 6.026], [3.688, 3.805, 12.279], [6.559, 9.686, 10.718], [4.266, 2.535, 9.792], [5.687, 3.299, 9.941], [4.253, 8.855, 9.872], [2.628, 7.058, 8.609], [5.298, 7.05, 7.85], [6.586, 6.3, 8.442], [0.471, 0.393, 11.022], [7.691, 7.498, 8.507], [9.033, 6.541, 10.713], [1.378, 5.684, 6.846], [4.128, 1.992, 14.591], [5.86, 10.215, 14.776], [9.045, 2.537, 9.966], [7.112, 1.503, 11.494], [4.754, 1.205, 6.332], [3.985, 2.627, 6.669], [4.638, 9.239, 15.197], [8.775, 7.296, 13.611], [5.816, 10.239, 8.303], [1.142, 0.468, 6.115], [7.457, 7.801, 18.375], [9.658, 3.0, 8.554], [2.858, 8.579, 13.211], [2.437, 2.69, 6.121], [9.574, 2.878, 17.002], [10.167, 6.987, 8.301], [6.102, 4.546, 10.887], [4.205, 2.495, 13.045], [9.352, 0.207, 17.318], [7.506, 3.908, 5.207], [1.719, 8.635, 10.63], [5.293, 10.097, 9.822], [3.308, 9.922, 7.425], [1.134, 2.401, 13.341], [5.055, 7.336, 6.262], [0.503, 9.693, 10.007], [9.072, 7.483, 9.399], [6.261, 5.845, 9.948], [9.152, 2.446, 12.664], [9.581, 8.943, 9.882], [1.159, 3.956, 13.756], [1.452, 8.335, 6.521], [1.031, 9.946, 8.521], [3.08, 7.814, 9.926], [4.456, 0.957, 10.142], [5.306, 8.948, 6.039], [10.257, 4.687, 13.244], [4.975, 4.784, 12.018], [5.923, 6.235, 5.397], [10.247, 4.506, 8.707], [1.723, 9.815, 7.099], [6.281, 4.722, 5.968], [6.855, 5.044, 7.457], [4.933, 3.802, 6.04], [8.547, 2.899, 7.376], [9.44, 5.187, 6.303], [0.447, 2.175, 7.969], [0.943, 2.064, 6.4], [4.836, 10.209, 6.997], [2.098, 7.73, 12.149], [8.228, 2.662, 11.386], [6.024, 10.13, 13.148], [9.153, 9.071, 14.496], [0.595, 6.562, 22.747], [0.59, 9.004, 22.808], [9.344, 2.616, 22.386], [2.34, 6.611, 20.788], [4.09, 6.561, 22.745], [2.341, 1.364, 20.804], [2.34, 7.857, 22.377], [4.08, 4.329, 17.133], [8.604, 10.062, 12.594], [9.341, 9.336, 20.995], [0.784, 3.93, 15.356], [5.843, 2.616, 22.386], [9.453, 8.46, 16.416], [5.882, 1.374, 18.67], [7.617, 3.732, 15.471], [9.291, 2.939, 14.973], [5.838, 6.615, 20.787], [3.007, 0.804, 14.652], [0.594, 5.198, 21.27], [2.341, 4.082, 20.989], [7.592, 9.004, 22.81], [0.592, 3.76, 22.805], [7.629, 10.632, 19.195], [9.341, 7.86, 22.378], [7.68, 2.645, 18.76], [6.019, 10.558, 17.239], [0.639, 5.458, 19.126], [2.353, 5.598, 17.115], [5.554, 3.089, 17.68], [9.304, 6.713, 18.632], [4.092, 10.45, 21.286], [2.018, 8.684, 16.225], [9.344, 6.612, 20.791], [10.482, 0.838, 12.936], [7.593, 10.452, 21.288], [5.843, 4.086, 20.991], [7.593, 1.318, 22.763], [2.342, 2.614, 22.386], [0.592, 10.45, 21.287], [9.345, 4.082, 20.987], [7.595, 5.198, 21.268], [0.595, 1.317, 22.763], [4.09, 9.002, 22.806], [9.411, 1.612, 18.73], [4.093, 1.316, 22.762], [3.124, 6.846, 11.218], [7.294, 9.591, 15.298], [0.579, 2.707, 19.0], [1.848, 0.674, 17.17], [5.843, 9.34, 20.999], [7.595, 3.761, 22.801], [5.842, 1.368, 20.804], [5.841, 7.858, 22.377], [9.383, 0.999, 14.74], [7.684, 9.545, 17.404], [0.72, 7.05, 12.478], [4.091, 5.198, 21.27], [2.341, 9.336, 20.995], [7.629, 5.423, 19.158], [9.342, 1.363, 20.805], [9.364, 5.377, 17.235], [7.59, 6.563, 22.741], [5.544, 1.298, 14.992], [0.596, 9.578, 17.378], [2.666, 3.148, 17.929], [0.645, 7.921, 18.566], [4.091, 3.759, 22.802], [0.747, 4.125, 17.539], [2.445, 6.828, 18.665], [7.484, 4.163, 17.437], [2.226, 1.465, 18.715], [3.982, 0.732, 19.115], [0.48, 9.656, 13.946], [5.842, 5.621, 17.203], [4.282, 7.777, 18.486], [3.861, 3.339, 15.435], [2.498, 4.598, 13.082], [9.602, 6.259, 12.466], [5.69, 6.695, 18.727], [2.869, 9.488, 14.864], [0.618, 10.638, 19.211], [4.109, 5.387, 19.137]]}, "run_times": ["melt and quench of 2 cells with the learned potential PET-MAD, 64 runs (156 atoms): 2,020 to 5,730 s each on 4 vCPUs (AMD EPYC, Intel Xeon).", "r²SCAN relaxation, 128 runs (156 atoms): 102 to 724 s each on 16 vCPUs (AMD EPYC, Intel Xeon).", "HSE06 single point, 4 runs (156 atoms): 364 to 575 s each on 16 vCPUs (AMD EPYC)."]}